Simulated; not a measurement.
{"reaction": "TaCl5 + H2O → TaCl4(OH) + HCl", "what": "Exchange of Cl in tantalum pentachloride with H2O, in the gas", "ligands": {"OH": "hydroxo"}, "about": "Each species is calculated as one uncharged molecule in vacuum, in its lowest form found, whatever its form in a real solid, liquid or vapour. Molecules are chosen to fill series, and some have never been made.", "series": ["Exchange of Cl in MCl5 with H2O, in the gas", "Exchange of X in TaX5 with H2O, in the gas", "Exchange of Cl in TaCl5 with a co-reactant, in the gas"], "method": {"program": "The DFT code, in Gaussian basis sets, with all electrons and scalar relativity (X2C).", "structures": "Shapes, conformers and spins were searched with the learned potential OrbMol-v2. The lowest few of each spin were then relaxed in PBE0-D3(BJ), which also gave the harmonic vibrations. That used x2c-TZVPPall on C and H, and the energies' basis on other atoms.", "energies": "Single points on those structures, each with a search for lower electronic states, in x2c-TZVPPall (quadruple zeta from K on) with added diffuse functions, and with no counterpoise correction. Open shells are unrestricted, and so is a singlet where that lowers it. Each species has the spin that is lowest in ωB97M-V, which is the main method. ωB97M(2) is a double hybrid.", "CCSD(T)": "On restricted Hartree–Fock orbitals, in x2c-TZVPPall, plus MP2's change on going to x2c-QZVPPall with added diffuse functions. Hf to Hg instead have cc-pwCVTZ-PP and cc-pwCVQZ-PP, with core potentials. The valence is correlated, with any shells just under it, and the rest is frozen. It isn't extrapolated to a complete basis.", "thermal_terms": "An ideal gas at 1 bar, of rigid rotors with PBE0-D3(BJ)'s unscaled harmonic vibrations. The entropy of modes under about 100 cm⁻¹ is damped by Grimme's formula. Only one conformer counts, so entropies and free energies of floppy molecules are rough. All the methods share these terms, and the spin–orbit shift.", "charges_and_bond_orders": "Intrinsic charges and spin populations come from the DFT code's own form of intrinsic atomic orbitals, and bond orders are Wiberg–Mayer indices in similar orbitals.", "spin_orbit_coupling": "Its shift is that of self-consistent two-component PBE0, in a triple-zeta basis with spin–orbit core potentials on heavy atoms. A light degenerate radical has its first-order lowering instead, and a free F, Cl or Br atom has its hydride's shift plus that lowering (an atom's from the DFT code's built-in PBE atom)."}, "check_against_measurements": "This reaction counts as unchecked, as the check had too few cases like it. On 30 measured exchange enthalpies (nearly all the mean, per ligand, of replacing all of a centre's halides, methyls or hydrides with HF or water), ωB97M-V is off by a mean of 5 kJ/mol (11%), and passes the marks that were set beforehand.", "check_of_the_search": "Of 139 random reactions that were searched again, with 2.5 times the effort and other random starts, 0 of 263 species and 2 of 32 saddles came out over 4 kJ/mol lower. The largest fall in a barrier was 41 kJ/mol (13%). The reaction enthalpies moved by a mean of 0.1 kJ/mol (0.04%). That leaves out 1 whose repeat hadn't ended.", "products_less_reactants": {"enthalpy_at_298_K_kJ_per_mol": {"ωB97M-V": -10.7, "PBE0-D3(BJ)": -2.1, "r²SCAN-D4": -7.8, "ωB97M(2)": -7.9, "CCSD(T)": -9.3}, "agreement": "The 5 values leave its sign open, as at least one is within 4 kJ/mol of zero. They span 9 kJ/mol, or 81% of ωB97M-V's.", "its_parts_kJ_per_mol": {"ωB97M-V electronic energy": -2.9, "spin–orbit shift": 0.2, "PBE0-D3(BJ) zero-point energy": -7.0, "heating to 298 K": -0.9}, "PBE0-D3(BJ)_entropy_at_298_K_J_per_mol_K": 10, "ωB97M-V_Gibbs_energy_at_1_bar_kJ_per_mol": {"298 K": -14, "500 K": -16, "700 K": -20}, "D3(BJ)_dispersion's_part_of_PBE0's_value_kJ_per_mol": 3.0}, "barrier": {"path": "One step, in the reactant's spin, in which one molecule of the co-reactant binds to the centre, and passes a hydrogen to the leaving ligand's donor atom. No other mechanism was searched, and one may be faster. Any complex of the two reactants isn't calculated here. Where a Lewis acid meets a base such as NH3 or H2O, the barrier from their complex can be higher by 100 kJ/mol or more.", "search": "It's the lowest found in 16 tries with the learned potential OrbMol-v2, refined in PBE0-D3(BJ). It was followed downhill to both sides in PBE0-D3(BJ) too.", "check_against_measurements": "This kind of step is unchecked, as the check had no such case. A check on 9 measured activation energies (of β-hydride elimination from alkyls of B, Al and Ga, and of the decay of SiH4, Si2H6 and GeH4) missed its marks, as only 5 gave a saddle in PBE0. With ωB97M-V added for such saddles, 9 of the same cases give one, and ωB97M-V is off by a mean of 10 kJ/mol (6.3%), and most on Si2H6, whose saddle lies under its products. Its changes between like molecules are 83% off, and too few are clear for a verdict.", "from_the_separate_reactants_to_the_saddle_without_tunnelling": {"enthalpy_at_298_K_kJ_per_mol": {"ωB97M-V": 5.1, "PBE0-D3(BJ)": 5.3, "r²SCAN-D4": -3.6, "ωB97M(2)": 5.1, "CCSD(T)": 6.6}, "agreement": "The 5 values leave its sign open, as at least one is within 4 kJ/mol of zero. They span 10 kJ/mol, or 203% of ωB97M-V's.", "its_parts_kJ_per_mol": {"ωB97M-V electronic energy": 14.3, "spin–orbit shift": 0.5, "PBE0-D3(BJ) zero-point energy": -4.1, "heating to 298 K": -5.7}, "PBE0-D3(BJ)_entropy_at_298_K_J_per_mol_K": -140, "ωB97M-V_Gibbs_energy_at_1_bar_kJ_per_mol": {"298 K": 47, "500 K": 75, "700 K": 103}, "D3(BJ)_dispersion's_part_of_PBE0's_value_kJ_per_mol": -9.9}, "saddle_in_PBE0-D3(BJ)": {"imaginary_wavenumber_cm⁻¹": 512, "breaking": [{"bond": "O–H", "length_Å": 1.416, "order": 0.25}, {"bond": "Ta–Cl", "length_Å": 2.762, "order": 0.29}], "forming": [{"bond": "Cl–H", "length_Å": 1.417, "order": 0.64}, {"bond": "Ta–O", "length_Å": 2.017, "order": 0.67}], "moving_hydrogen's_intrinsic_charge_e": 0.28, "centre's_intrinsic_charge_e": 1.4, "atoms_Å": "Ta 0.000 0.000 0.000; Cl -1.460 -1.773 0.040; Cl 1.631 -1.113 -1.082; Cl 1.067 2.065 -0.172; Cl -2.164 1.413 0.975; Cl 0.592 -0.214 2.189; O -1.193 0.727 -1.455; H -2.017 1.239 -0.423; H -0.838 1.483 -1.933"}}, "rates": {"method": "Transition-state theory for this one path, with no tunnelling or recrossing, for a free precursor molecule in 100 Pa of the co-reactant. It's capped where the step or its reverse would outrun the collisions of hard spheres 5 Å across. Where the two bind by over about 90 kJ/mol, most of the precursor can be held as their complex, and reacts more slowly than this. It's the forward rate alone, in the high-pressure limit, so a small molecule at a reactor's pressure can be far slower, and a surface far faster. The rates aren't checked against measurements, and an error of 10 kJ/mol changes one 8-fold at 300 °C. The methods share their entropies, whose error can be tenfold too, and isn't in the spread.", "200 °C": {"log10_of_the_rate_per_s": {"ωB97M-V": 2.1, "PBE0-D3(BJ)": 2.1, "r²SCAN-D4": 3.1, "ωB97M(2)": 2.1, "CCSD(T)": 1.9}, "spread_across_methods_in_powers_of_ten": 1.1, "in_ωB97M-V": {"set_by": "the saddle", "ΔH_kJ_per_mol": 5, "log10_of_the_prefactor_of_exp(−ΔH/RT)_per_s": 2.7}}, "300 °C": {"log10_of_the_rate_per_s": {"ωB97M-V": 2.3, "PBE0-D3(BJ)": 2.3, "r²SCAN-D4": 3.1, "ωB97M(2)": 2.3, "CCSD(T)": 2.1}, "spread_across_methods_in_powers_of_ten": 0.9, "in_ωB97M-V": {"set_by": "the saddle", "ΔH_kJ_per_mol": 6, "log10_of_the_prefactor_of_exp(−ΔH/RT)_per_s": 2.8}}, "400 °C": {"log10_of_the_rate_per_s": {"ωB97M-V": 2.4, "PBE0-D3(BJ)": 2.4, "r²SCAN-D4": 3.1, "ωB97M(2)": 2.4, "CCSD(T)": 2.3}, "spread_across_methods_in_powers_of_ten": 0.8, "in_ωB97M-V": {"set_by": "the saddle", "ΔH_kJ_per_mol": 7, "log10_of_the_prefactor_of_exp(−ΔH/RT)_per_s": 3.0}}}, "species": [{"species": "TaCl5", "name": "tantalum pentachloride", "formula": "Cl5Ta", "spin": "singlet", "starts_relaxed": {"by the learned potential": 16, "by DFT, until clearly higher": 3}, "in_PBE0-D3(BJ)": {"bonds_to_the_centre": [{"ligand": "Cl", "count": 3, "distances_Å": {"Ta–Cl": 2.264}, "bond_order": 1.07, "relaxed_force_constant_N_per_m": 247, "ligand's_intrinsic_charge_e": -0.23}, {"ligand": "Cl", "count": 2, "distances_Å": {"Ta–Cl": 2.313}, "bond_order": 0.95, "relaxed_force_constant_N_per_m": 227, "ligand's_intrinsic_charge_e": -0.3}], "angles_degrees": {"Cl–Ta–Cl": [90, 120, 180]}, "centre's_charge_e": {"intrinsic": 1.3, "Bader": 2.6}, "dipole_moment_D": 0.01, "highest_filled_level_eV": -9.15, "orbital_gap_eV": 5.49, "zero_point_energy_kJ_per_mol": 17.2, "entropy_at_298_K_J_per_mol_K": 399, "strongest_harmonic_infrared_bands_[cm⁻¹,km/mol]": [[140, 9], [166, 10], [371, 182], [409, 194]], "atoms_Å": "Ta 0.000 0.000 0.000; Cl -1.525 -1.192 -1.175; Cl 1.696 -1.302 -0.883; Cl 0.947 1.844 -0.910; Cl -1.696 1.304 0.880; Cl 0.581 -0.656 2.087"}}, {"species": "H2O", "name": "water", "formula": "H2O", "smiles": "O", "spin": "singlet"}, {"species": "TaCl4(OH)", "name": "tetrachloro(hydroxo)tantalum", "formula": "HCl4OTa", "spin": "singlet", "starts_relaxed": {"by the learned potential": 24, "by DFT, until clearly higher": 4}, "in_PBE0-D3(BJ)": {"bonds_to_the_centre": [{"ligand": "Cl", "count": 2, "distances_Å": {"Ta–Cl": 2.276}, "bond_order": 1.03, "relaxed_force_constant_N_per_m": 245, "ligand's_intrinsic_charge_e": -0.27}, {"ligand": "Cl", "count": 1, "distances_Å": {"Ta–Cl": 2.34}, "bond_order": 0.88, "relaxed_force_constant_N_per_m": 201, "ligand's_intrinsic_charge_e": -0.36}, {"ligand": "Cl", "count": 1, "distances_Å": {"Ta–Cl": 2.308}, "bond_order": 0.96, "relaxed_force_constant_N_per_m": 233, "ligand's_intrinsic_charge_e": -0.3}, {"ligand": "OH", "count": 1, "distances_Å": {"Ta–O": 1.865}, "bond_order": 1.09, "relaxed_force_constant_N_per_m": 393, "ligand's_intrinsic_charge_e": -0.26}], "angles_degrees": {"Cl–Ta–Cl": [90, 91, 92, 120, 177], "Cl–Ta–O": [88, 89, 120]}, "centre's_charge_e": {"intrinsic": 1.46, "Bader": 2.72}, "dipole_moment_D": 1.5, "highest_filled_level_eV": -9.02, "orbital_gap_eV": 5.56, "zero_point_energy_kJ_per_mol": 48.9, "entropy_at_298_K_J_per_mol_K": 411, "strongest_harmonic_infrared_bands_[cm⁻¹,km/mol]": [[366, 156], [388, 112], [406, 125], [602, 268], [3887, 204]], "atoms_Å": "Ta 0.000 0.000 0.000; Cl -1.658 -1.044 -1.158; Cl 1.593 -0.942 -1.432; Cl 0.690 2.083 -0.601; Cl -1.516 0.866 1.509; O 0.845 -0.883 1.408; H 1.618 -1.442 1.295"}}, {"species": "HCl", "name": "hydrogen chloride", "formula": "HCl", "smiles": "Cl", "spin": "singlet"}], "run_times": ["search over shapes, conformers and spins, with the learned potential OrbMol-v2, 4 runs (2 to 7 atoms): 9 to 30 s each on 4 vCPUs (AMD EPYC).", "PBE0-D3(BJ) relaxations and vibrations, in the DFT code, 4 runs (2 to 7 atoms): 4 to 570 s each on 4 vCPUs (AMD EPYC).", "single points in four functionals, with PBE0's charges and bond orders, in the DFT code, 4 runs (2 to 7 atoms): 8 to 98 s each on 4 vCPUs (AMD EPYC).", "PBE0 single points without and with spin–orbit coupling, in the DFT code, 5 runs (2 to 9 atoms): 3 to 14 s each on 4 vCPUs (AMD EPYC).", "CCSD(T) in a triple-zeta basis, and MP2 in a quadruple-zeta one, in the DFT code, 3 runs (6 to 9 atoms): 49 to 162 s each on 16 vCPUs (AMD EPYC).", "CCSD(T) in a triple-zeta basis, and MP2 in a quadruple-zeta one, in the DFT code, 2 runs (2 to 3 atoms): 3 s each on 4 vCPUs (AMD EPYC).", "search for the saddle point, with the learned potential OrbMol-v2 (9 atoms): 76 s on 4 vCPUs (AMD EPYC).", "PBE0-D3(BJ) saddle search and vibrations, in the DFT code (9 atoms): 492 s on 8 vCPUs (AMD EPYC).", "single points in four functionals, with PBE0's charges and bond orders, in the DFT code (9 atoms): 57 s on 8 vCPUs (AMD EPYC)."]}